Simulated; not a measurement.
{"formula": "V2N", "space_group": "P-31m", "property": "phonon-limited electrical resistivity", "method": {"name": "Harmonic phonons and their coupling to the electrons by linear response in r²SCAN, without spin–orbit coupling, and then the Boltzmann equation, whose result our own script scales to the converged plasma energy", "program": "dft", "known_error": "In our tests it gave 0.35 to 1.6 times the measured resistivities of 37 compounds, and typically 0.85 times."}, "notes": ["The mesh of phonons stands for a supercell 14 Å wide. The electrons' smearing of 0.4 eV, with which the phonons were calculated, can hide a weak charge-density wave. For the sums over the Fermi surface, the phonons and their coupling were interpolated onto a much denser mesh.", "The resistivity that is given without an axis is the inverse of the conductivity's mean over directions, the mean free path is a mean too, and the plasma energy a root mean square.", "In our tests on 20 superconductors, λ in r²SCAN was typically 1.5 times the value inferred from experiment."], "caution": "Some of these results are doubtful; see the notes after them.", "structure": {"cell": {"a": 4.874, "c": 4.519}, "sites": [["V", "6k", 0.3371, 0, 0.2455], ["N", "1a", 0, 0, 0], ["N", "2d", "1/3", "2/3", 0.5]], "relaxed_in": "r²SCAN", "starting_structure": "a calculated one from the Materials Project"}, "values": {"resistivity_300K_microohm_cm": 37, "resistivity_by_axis_300K_microohm_cm": {"a": 42, "c": 30}, "resistivity_rise_300K_percent_per_K": 0.41, "resistivity_77K_microohm_cm": 3.3, "resistivity_of_8nm_wire_along_best_of_three_axes_300K_microohm_cm": 40, "current_weighted_mean_free_path_300K_nm": 3.7, "drude_lifetime_300K_fs": 11, "electronic_thermal_conductivity_by_wiedemann_franz_300K_W_per_m_K": 20, "plasma_energy_eV": 3.5, "plasma_energy_by_axis_eV": {"a": 3.2, "c": 4.0}, "root_mean_square_fermi_speed_1e6_m_per_s": 0.3, "states_of_both_spins_at_fermi_level_per_eV_per_atom": 0.53, "electron_phonon_coupling_lambda": 0.45, "transport_electron_phonon_coupling": 0.46, "phonon_energy_below_which_half_of_the_transport_coupling_lies_meV": 26, "phonon_energy_below_which_half_of_the_resistivity_at_77K_lies_meV": 23}, "ground_state": {"method": "r²SCAN", "program": "dft", "energy_above_hull_meV_per_atom": 0, "magnetic_order": "none"}, "notes_on_the_results": {"notes": ["In μΩ cm, the resistivity is 1207 times the transport coupling, λ_tr, over the square of the plasma energy in eV, times 0.88 for how fully 300 K excites the phonons, and times 0.95 for the rest: the current favours the states that scatter least, and the bands change within kT of the Fermi level. The rise with temperature and the value at 77 K are by Ziman's formula, which at 77 K lay 10 to 80% above the full Boltzmann equation in our tests.", "The wire is a square one along c, the best of three directions at right angles, whose walls scatter every electron diffusely. Wires in other directions may differ: in our two tests on cubic metals, they gave up to 7% more in NiAl, and about twice as much in ReO₃.", "The mean free path isn't scaled to the converged plasma energy, and its convergence with the mesh for the Fermi surface wasn't checked. With an eighth of the points on the mesh for the Fermi surface, the resistivity comes out within 1%, and the wire's differs by under 1%. The full mesh's density of states is within 3% of the converged one. The phonons' own mesh wasn't refined. The phonons were calculated directly at none of the wavevectors that would double the primitive cell, so an instability there could be missed."]}, "run_times": {"this_property": ["r²SCAN single point, 2 runs (9 atoms): 3 s (5×5×5 k-mesh) and 21 s (1,100 k-points) on 4 vCPUs (Intel Xeon).", "r²SCAN relaxation (9 atoms, 8×8×8 k-mesh, 5 steps): 11 s on 4 vCPUs (AMD EPYC 9R45).", "r²SCAN DFPT electron–phonon coupling with its ground state, Boltzmann resistivity and Eliashberg equations (9 atoms, 6×6×6 k-mesh, 3×3×3 q-mesh, 18×18×18 fine k- and q-mesh): 5.7 min on 60 vCPUs (Intel Xeon).", "Together these used 5.7 vCPU-hours."]}}